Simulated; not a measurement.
{"formula": "Na6CeO5", "space_group": "I4mm", "property": "electric field gradients and quadrupole couplings", "method": {"name": "r²SCAN", "program": "dft", "known_error": "In our tests on 74 crystals, 83 quadrupole couplings of various elements lay typically 10% from the measured ones, and within 25% four times in five, though small ones can be far off."}, "notes": ["The gradients are for atoms at rest. Vzz is the tensor's principal value of largest size. A coupling is the size of eQVzz/h, for the isotope's tabulated quadrupole moment Q (Stone, IAEA, INDC(NDS)-0833, 2021). A site's number counts its element's sites in the structure's order.", "Spin–orbit coupling is left out, which can move the gradients at and beside Ce. In our tests it moved some heavy elements' by next to nothing, and Bi's in Bi₂Se₃ by over half.", "The remaining notes are on the crystal's structure and ground state.", "The gap in r²SCAN is typically 20 to 30% too narrow, by our tests."], "structure": {"cell": {"a": 7.877, "c": 5.467}, "sites": [["Na", "4b", 0, 0.5, 0], ["Na", "8c", 0.198, 0.198, 0.0981], ["Ce", "2a", 0, 0, 0.6581], ["O", "2a", 0, 0, 0.253], ["O", "8d", 0.2731, 0, 0.7565]], "relaxed_in": "r²SCAN", "starting_structure": "a calculated one, made by putting other elements into a structure from the Materials Project or the Crystallography Open Database and relaxing it with the learned potential PET-OMat"}, "values": {"sites": {"Na1": {"Vzz_1e21_V_per_m2": -0.176, "asymmetry": 0.06, "Vzz_axis": "along c", "isotope": "23Na", "quadrupole_coupling_size_MHz": 0.443, "highest_NQR_line_MHz": 0.222}, "Na2": {"Vzz_1e21_V_per_m2": -1.26, "asymmetry": 0.13, "Vzz_axis": "at 39° to its shortest bond (to O)", "isotope": "23Na", "quadrupole_coupling_size_MHz": 3.17, "highest_NQR_line_MHz": 1.59}, "Ce": {"Vzz_1e21_V_per_m2": 21.7, "asymmetry": 0.0}, "O1": {"Vzz_1e21_V_per_m2": -1.3, "asymmetry": 0.0, "isotope": "17O", "quadrupole_coupling_size_MHz": 0.803, "highest_NQR_line_MHz": 0.241}, "O2": {"Vzz_1e21_V_per_m2": -1.99, "asymmetry": 0.39, "isotope": "17O", "quadrupole_coupling_size_MHz": 1.23, "highest_NQR_line_MHz": 0.359}}}, "ground_state": {"method": "r²SCAN", "program": "dft", "energy_above_hull_meV_per_atom": 5, "magnetic_order": "none"}, "run_times": {"this_property": ["r²SCAN single point with electric field gradients (12 atoms, 256 k-points): 25 s on 4 vCPUs (Intel Xeon)."]}}